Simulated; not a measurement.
{"formula": "MgCu5Al2", "space_group": "I4_1/amd", "property": "orbital make-up of the electronic states", "method": {"name": "r²SCAN, with Löwdin's projections of the states", "program": "our DFT code", "known_error": "In our tests on 61 crystals, our DFT code and VASP agreed within 0.05 eV on a centre and 1 point on a share nine times in ten, but another choice of orbitals often changes a share by 10 to 60% of itself, and typically moves a centre by 0.1 eV, or by 0.3 for an early metal's d and 0.7 for a metal's p."}, "notes": ["Our DFT code projects the states on free atoms' orbitals, made orthogonal by Löwdin's method, and our own script averages over energy, so counts and shares are approximate.", "A shell's centre is the mean energy of the middle 80% of its filled states, over all its element's atoms, and its marks are the means around their 10% and 90% points. Its count includes its share of the bonds, so a formally empty shell has one too.", "Energies are from the Fermi level, and states are counted down to −12 eV, or −17 for Al 3p. A shell may have gaps between its marks, so its centre is a mean and needn't be a level. Weight in a distant band can pull a mark far out, and the centre too.", "Densities of states are of both spins, and are converged to about 5%, except beside narrow peaks and in dips. Those at the Fermi level are averaged over about 0.1 eV, so beside a steep edge they take in its tail.", "The rest of the states lies in shells that aren't named, such as most elements' outer s, or in no orbital, as between the atoms. Most metals' empty p shells aren't projected on, so their neighbours' counts and shares take in part of that weight."], "structure": {"origin_choice": 2, "cell": {"a": 5.887, "c": 11.955}, "sites": [["Mg", "4a", 0, 0.75, 0.125], ["Cu", "4b", 0, 0.25, 0.375], ["Cu", "16f", 0.2661, 0, 0], ["Al", "8e", 0, 0.25, 0.1201]], "relaxed_in": "r²SCAN", "starting_structure": "a calculated one from the Open Quantum Materials Database"}, "values": {"filled_shells": {"Cu 3d": {"electrons_per_atom": 9.8, "centre_eV": -3.6, "lower_mark_eV": -4.8, "upper_mark_eV": -2.4}, "Al 3p": {"electrons_per_atom": 3.1, "centre_eV": -3.68, "lower_mark_eV": -7.1, "upper_mark_eV": -0.7}}, "states_at_the_fermi_level_per_eV_per_atom": 0.23, "mean_states_per_eV_per_atom_in_ranges_from_the_fermi_level": {"−1.5 to 0 eV": 0.3, "−0.3 to 0 eV": 0.26, "0 to 0.3 eV": 0.22, "0 to 1.5 eV": 0.2}, "shares_at_the_fermi_level_percent": {"Al 3p": 43, "Cu 3d": 21, "the rest": 36}, "states_at_the_fermi_level_per_eV_per_atom_of_its_element": {"Cu 3d": 0.078, "Al 3p": 0.4}}, "ground_state": {"method": "r²SCAN", "program": "our DFT code", "energy_above_hull_meV_per_atom": 59, "magnetic_order": "none"}, "notes_on_the_results": {"notes": ["Within 1.5 eV of the Fermi level the density of states, per eV and atom and averaged over about 0.1 eV, is highest (0.43) at the lower end of that range. Within 1.5 eV of the Fermi level it is lowest (0.15) at +0.95 eV."]}, "run_times": {"this_property": ["Our DFT code, r²SCAN single point with density of states (16 atoms, 7×7×7 k-mesh, 13×13×13 k-mesh for the density of states): 38 s on 16 vCPUs (Intel Xeon)."]}}